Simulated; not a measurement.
{"formula": "C9H12LiNO3", "space_group": "P-1", "property": "Bader charges", "method": {"name": "r²SCAN+rVV10, with Bader's analysis of the density", "program": "our DFT code", "known_error": "In our tests on over 100 crystals, our DFT code's and VASP's mean charges of an element differed by 0.01 e in the median, and by about 0.3 e at most, in perchlorates, where our DFT code's match a calculation with all the electrons."}, "notes": ["Sites are numbered by element in the order of the structure's list, and are given only where an element's atoms differ by 0.05 e or more.", "A Bader charge is not an oxidation state: in a salt it's usually smaller, and in an alloy it also counts how the atoms share the space.", "Our own script averages the atoms' charges, and gives any maximum of the density on a bond between two like atoms of a non-metal or metalloid to those atoms.", "The remaining notes are on the crystal's structure and ground state.", "The gap in r²SCAN+rVV10 is typically 20 to 30% too narrow, by our tests."], "structure": {"cell": {"a": 5.518, "b": 7.151, "c": 12.088, "alpha": 79.14, "beta": 85.66, "gamma": 71.9}, "sites": [["Li", "2i", 0.165, 0.0308, 0.073], ["C", "2i", 0.017, 0.7472, 0.4283], ["C", "2i", 0.0268, 0.7861, 0.313], ["C", "2i", 0.0078, 0.695, 0.7513], ["C", "2i", 0.2257, 0.5936, 0.9161], ["C", "2i", 0.2437, 0.2219, 0.538], ["C", "2i", 0.2915, 0.1122, 0.8402], ["C", "2i", 0.2872, 0.6655, 0.7142], ["C", "2i", 0.3842, 0.1665, 0.6338], ["C", "2i", 0.4315, 0.6089, 0.8263], ["O", "2i", -0.0075, 0.7256, 0.866], ["O", "2i", 0.118, 0.0938, 0.9114], ["O", "2i", 0.4828, 0.9065, 0.1413], ["N", "2i", 0.219, 0.1618, 0.7253], ["H", "2i", 0.1263, 0.1747, 0.2969], ["H", "2i", 0.0482, 0.4381, 0.2517], ["H", "2i", 0.211, 0.4415, 0.9373], ["H", "2i", 0.1788, 0.6993, 0.4829], ["H", "2i", 0.1849, 0.7797, 0.2544], ["H", "2i", 0.248, 0.6435, 0.9935], ["H", "2i", 0.3195, 0.2385, 0.4531], ["H", "2i", 0.3525, 0.5478, 0.6632], ["H", "2i", 0.3106, 0.8029, 0.6643], ["H", "2i", 0.414, 0.8742, 0.3541], ["H", "2i", 0.4853, 0.2761, 0.1628], ["H", "2i", 0.4152, 0.5317, 0.1687]], "relaxed_in": "r²SCAN+rVV10", "starting_structure": "a measured one from the Crystallography Open Database"}, "values": {"mean_charges_e": {"Li": 0.91, "C": 0.41, "O": -1.27, "N": -1.34, "H": 0.05}, "charges_of_unlike_sites_e": {"C1": -0.03, "C2": 0.31, "C3": 0.46, "C4": 0.46, "C5": -0.02, "C6": 2.2, "C7": -0.01, "C8": 0.32, "C9": 0.0, "O1": -1.14, "O2": -1.35, "O3": -1.33, "H1": 0.04, "H2": 0.02, "H3": 0.03, "H4": 0.07, "H5": 0.11, "H6": 0.04, "H7": 0.06, "H8": 0.02, "H9": 0.02, "H10": 0.1, "H11": 0.02, "H12": 0.02}, "mean_basin_volumes_Å3": {"Li": 3.1, "C": 9.3, "O": 15.9, "N": 11.0, "H": 6.3}}, "ground_state": {"method": "r²SCAN+rVV10", "program": "our DFT code", "energy_above_hull_meV_per_atom": 161, "magnetic_order": "none"}, "notes_on_the_results": {"notes": ["The remaining notes are on the crystal's structure and ground state.", "Its volume ends 8% smaller and its cell's b ends 6% shorter than in the measured structure from which it began. The calculation leaves out thermal and zero-point expansion."]}, "run_times": {"this_property": ["Our DFT code, r²SCAN+rVV10 single point with Bader charges (52 atoms, 105 k-points): 30 s on 16 vCPUs (AMD EPYC)."]}}